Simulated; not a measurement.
{"property": "formation energy and charge levels of a defect in a 2D semiconductor or insulator", "host": "monolayer SnS (puckered)", "formula": "SnS", "defect": "Ge on a site of Sn", "symbol": "Ge_Sn", "series": ["Atoms on a site of Sn, in monolayer SnS, with what is put in changing", "Monolayers with Ge on the site of a cation, with the host changing"], "method": "Plane-wave PAW DFT in our DFT code, on a free-standing monolayer that repeats only in its plane, with no symmetry and no vibrations. r²SCAN+rVV10 made 73 rough relaxations in a cell of 48 sites at one k-point, from different sites, remade bonds, random moves and net spins, and from the lowest neutral shapes among 120 relaxations in the learned potential PET-MAD and in another. r²SCAN+rVV10 relaxed the lowest few at each charge in the main cell of 100 sites at Γ, and HSE06, which has no dispersion here, relaxed the lowest few of those, and each charge's shape at the next. r²SCAN+rVV10 also tried HSE06's lowest. rev-vdW-DF2 relaxed only r²SCAN+rVV10's lowest, or failing that HSE06's. Each of these three functionals has its own lattice, which is held. Forces were brought under 0.025 eV/Å. The charges from −2 to +2 were tried. The screened hybrid is a single point on HSE06's structure. It is r²SCAN with a share of exact exchange that follows the sheet's calculated screening, from 10% at short range to 100% at long range. Spin–orbit coupling is only in the values that name it, which are single points with any moment along the normal. Each listed charge's lowest state in the main cell was tested by our DFT code's search for lower electronic states. A charged cell is corrected to a lone defect by our own form of the dielectric-slab correction (after Komsa and others, Phys. Rev. X 4, 031044), with r²SCAN+rVV10's static polarisabilities and the far atoms' potentials.", "lab_check_and_known_error": "This kind missed its lab check for levels, sites and ionisation energies, and passed it for the type of doping. The levels were measured by tunnelling in Mo and W dichalcogenides on substrates, while these sheets are free, and are themselves uncertain by 0.1 to 0.35 eV. With spin–orbit shifts added, HSE06's one-electron levels missed 21 measured depths by 0.30 eV on average (14% of the gap, against a mark of 10%), mostly by being shallower, and ordered 87% of clearly different pairs rightly. Its charge transition levels missed 12 by 0.29 eV (15%), the screened hybrid's by 0.27 (14%), and both ordered only 55% rightly. HSE06 had the measured type of doping in 24 of 26 cases, and the site, shape or spin in 10 of 14, some of them measured on thicker crystals, and two hosts' ionisation energies missed by 3% on average. Before doubtful measurements were set aside those were 25 of 29, 10 of 15 and, for three hosts, 6%. No formation energy was checked against a measurement. In r²SCAN+rVV10, and mostly in Mo and W dichalcogenides, a cell about twice as large moved formation energies and levels by 0.02 eV on average (under 1% of the mean energy or gap), though a shallow carrier's can move by 0.2. In that functional VASP repeated 49 formation energies to 0.02 eV on average (0.7% of their mean size), and 99 levels to under 0.01 eV (0.3% of the gap). In 59 cases from across this kind, a search with three times the starts found an HSE06 state that was over 0.1 eV lower (4% of a typical gap) at 10 of 195 charges, by up to 0.85 eV, though at none in a Mo or W dichalcogenide.", "definitions": "A defect counts as named while its guests stay near their sites and no other atom leaves its own by most of a bond. Other defects of the same atoms, such as swaps, weren't searched in full. Charge transition levels are thermodynamic, between the lowest shapes and spins found at each charge, and include the weakly screened energy of charging a sheet in vacuum. Of the band gaps, only the screened hybrid's and G₀W₀'s have that energy too, so a level just beyond another method's edge (a negative depth) can be inside a free sheet's gap. The screened hybrid's depths can be a few tenths of an eV too large, as its gap is mostly wider than G₀W₀'s and lacks spin–orbit coupling. A substrate or a dielectric would narrow the gap, and make donors and acceptors shallower. A carrier spreads over the cell if its mean weight on the outer half of the atoms is over 60% of that on all. A charge that is only such a carrier isn't counted, and a method that doesn't hold a charge has no value for its levels. A defect that is positive at mid-gap acts as a donor, and one that is negative as an acceptor, while a neutral one may still be a deep trap. There two charges are given where a level lies within 0.1 eV, and a neutral defect's spread carrier counts as given up. The screening length is 2π times the in-plane polarisability. One-electron levels are Kohn–Sham eigenvalues above that method's valence band, aligned by the far atoms with no charge correction. They're among the ten bands on either side of the last filled one, less those that spread over the cell. Without spin or spin–orbit coupling each holds two electrons. HSE06's solid reservoirs have r²SCAN+rVV10's cells, which are scaled to its own minimum unless they hold layers, chains or molecules. In a limit that is rich in one of the host's elements, the monolayer sets the other's, and no further compound is considered. A method in which the monolayer is unstable against its elements has no such limits. Heights count from the bent sheet, and nearest atoms are in Å from the defect's middle, with z along the normal. Moments are Hirshfeld's. A small v is a vacancy.", "notes": ["Ge_Sn(+2) fits the model of its charge poorly, so its correction is less sure.", "At the charge -1, r²SCAN+rVV10 didn't hold a further electron at the defect.", "At the charge -2, r²SCAN+rVV10 didn't hold a further electron at the defect.", "In HSE06 and the screened hybrid the charge +2 is stable over less than 0.15 eV, which is within the method's error."], "host_values": {"lattice_constants_Å": {"HSE06": [3.965, 4.439], "r²SCAN+rVV10": [3.959, 4.353], "rev-vdW-DF2": [4.053, 4.243]}, "bonds_in_HSE06_Å": {"Sn–S": [2.57, 2.66]}, "band_gap_eV": {"HSE06": 2.23, "screened hybrid": 3.08, "r²SCAN+rVV10": 1.87, "rev-vdW-DF2": 1.51, "r²SCAN+rVV10 with spin–orbit coupling": 1.79, "G₀W₀ from r²SCAN, on HSE06's structure": 3.07}, "valence_band_from_the_vacuum_eV": {"HSE06": -5.21, "screened hybrid": -5.67, "r²SCAN+rVV10": -4.95, "rev-vdW-DF2": -4.79, "r²SCAN+rVV10 with spin–orbit coupling": -4.96}, "static_screening_length_in_r²SCAN+rVV10_Å": 79.6, "carriers_trapped_by_the_perfect_sheet": {"about": "In the same cells and methods, the sheet with no defect was searched for a pair of holes or of electrons that traps itself, from joined atoms and broken bonds, and in HSE06 for a single carrier, from a few distortions. A positive depth means that they are lower trapped than in the band, and a negative one that the state is metastable. No barrier to trapping was calculated, and none of this was checked against a measurement.", "states": [{"carriers": "an electron", "structure_in_HSE06": "Of the host's atoms, these have drawn together: S–Sn from 3.37 to 2.67 Å. Of the host's atoms, these have drawn apart: S–Sn from 2.66 to 3.12 Å, S–Sn from 2.66 to 3.15 Å and S–Sn from 2.66 to 3.26 Å. The sheet bends by 0.3 Å across the cell. The largest moment is 0.31 μB, on Sn.", "transition": "(0/-1)", "below_the_conduction_band_eV": {"HSE06": -0.44, "screened hybrid": -0.01}}, {"carriers": "two electrons", "structure_in_HSE06": "Of the host's atoms, these have drawn together: S–Sn from 3.37 to 2.61 Å, S–Sn from 3.37 to 2.69 Å, S–Sn from 3.37 to 2.75 Å and Sn–Sn from 4.16 to 3.01 Å. Of the host's atoms, these have drawn apart: S–Sn from 2.66 to 3.18 Å, S–Sn from 2.66 to 3.24 Å and S–Sn from 2.66 to 3.52 Å. The sheet bends by 0.4 Å across the cell.", "transition": "(0/-2)", "below_the_conduction_band_eV": {"HSE06": -0.16, "screened hybrid": 0.28, "r²SCAN+rVV10": -0.3}}, {"carriers": "a hole", "structure_in_HSE06": "No bond is made or broken. The sheet bends by 0.2 Å across the cell. The largest moment is 0.32 μB, on Sn.", "transition": "(+1/0)", "above_the_valence_band_eV": {"HSE06": -0.15, "screened hybrid": 0.23}}, {"carriers": "two holes", "structure_in_HSE06": "Of the host's atoms, these have drawn together: S–Sn from 3.37 to 2.60 Å (×2). Of the host's atoms, these have drawn apart: S–Sn from 2.66 to 3.47 Å (×2). The sheet bends by 0.5 Å across the cell.", "transition": "(+2/0)", "above_the_valence_band_eV": {"HSE06": -0.08, "screened hybrid": 0.26, "r²SCAN+rVV10": -0.36}}]}, "formation_energy_eV_per_formula_unit": {"HSE06": -0.82, "r²SCAN+rVV10": -0.77, "rev-vdW-DF2": -0.83}}, "formation_energy_when_neutral_eV": {"from diamond-structure Ge and α-Sn": {"HSE06": 0.41, "r²SCAN+rVV10": 0.49, "rev-vdW-DF2": 0.4}, "on the two limits": "They are lower bounds, since a guest's own compounds with the host's elements may form first, which can raise them by several eV.", "Sn-rich, with Ge from diamond-structure Ge": {"HSE06": 0.41, "r²SCAN+rVV10": 0.49, "rev-vdW-DF2": 0.4}, "S-rich, with Ge from diamond-structure Ge": {"HSE06": -0.4, "r²SCAN+rVV10": -0.28, "rev-vdW-DF2": -0.44}}, "charge_with_the_Fermi_level_at_mid_gap": {"HSE06": "0", "screened hybrid": "0", "r²SCAN+rVV10": "0", "rev-vdW-DF2": "0"}, "charges_stable_within_the_gap": {"HSE06": [2, 0], "screened hybrid": [2, 0]}, "charge_transition_levels": [{"transition": "(+2/+1)", "from_the_vacuum_eV": {"HSE06": -4.93, "screened hybrid": -5.15}, "above_the_valence_band_eV": {"HSE06": 0.28, "screened hybrid": 0.52}, "below_the_conduction_band_eV": {"HSE06": 1.95, "screened hybrid": 2.56}, "notes_on_the_results": {"caution": ["In HSE06 the charge +1 is never the lowest (negative U)."]}}, {"transition": "(+1/0)", "from_the_vacuum_eV": {"HSE06": -5.3, "screened hybrid": -5.37}, "above_the_valence_band_eV": {"HSE06": -0.09, "screened hybrid": 0.3}, "below_the_conduction_band_eV": {"HSE06": 2.32, "screened hybrid": 2.78}, "notes_on_the_results": {"caution": ["In HSE06 and the screened hybrid the perfect sheet's own level for trapped holes is deeper than this one or within 0.2 eV of it, so in this step the defect holds them little better, if at all. In HSE06 the charge +1 is never the lowest (negative U)."]}}, {"transition": "(+2/0)", "from_the_vacuum_eV": {"HSE06": -5.12, "screened hybrid": -5.26, "r²SCAN+rVV10": -5.2, "rev-vdW-DF2": -5.12, "r²SCAN+rVV10 with spin–orbit coupling": -5.21}, "above_the_valence_band_eV": {"HSE06": 0.1, "screened hybrid": 0.41, "r²SCAN+rVV10": -0.25, "rev-vdW-DF2": -0.33, "r²SCAN+rVV10 with spin–orbit coupling": -0.25}, "below_the_conduction_band_eV": {"HSE06": 2.14, "screened hybrid": 2.67, "r²SCAN+rVV10": 2.12, "rev-vdW-DF2": 1.84, "r²SCAN+rVV10 with spin–orbit coupling": 2.04}, "notes_on_the_results": {"caution": ["In HSE06 and the screened hybrid the perfect sheet's own level for trapped holes is deeper than this one or within 0.2 eV of it, so in this step the defect holds them little better, if at all."]}}], "agreement_of_the_methods": "HSE06, r²SCAN+rVV10 and rev-vdW-DF2 agree on the sign of the formation energy from the elements, and span 0.09 eV, or 18% of the largest. HSE06, screened hybrid, r²SCAN+rVV10 and rev-vdW-DF2 agree on its charge at mid-gap. From the vacuum, the 2 functionals' (+2/+1) levels span 0.22 eV, or 10% of HSE06's gap. From the vacuum, the 2 functionals' (+1/0) levels span 0.07 eV, or 3% of HSE06's gap. From the vacuum, the 4 functionals' (+2/0) levels span 0.14 eV, or 6% of HSE06's gap.", "states": [{"charge": 2, "method": "HSE06", "net_spin_μB": 0, "structure": "One S lies 0.13 Å outwards and 1.09 Å sideways from a site of S, with 1 Ge at 2.25 Å and 2 Sn at 2.71 and 2.87 Å. From it, that site's other neighbours are 1 Sn at 4.18 Å. One Ge lies 0.95 Å inwards and 0.29 Å sideways from a site of Sn, with 4 S at 2.21, 2.23 and 2.25 (×2) Å. Those two sites are 3.37 Å apart. Of the host's atoms, these have drawn together: S–Sn from 3.37 to 2.74 Å. The sheet bends by 0.3 Å across the cell.", "Bader_charges_e": ["S -0.93", "Ge +1.47"], "one_electron_levels_in_the_gap_eV": {"HSE06": ["1.98: empty, 51% on Sn, 41% on S, 8% on Ge"], "r²SCAN+rVV10 with spin–orbit coupling": ["1.48 (×2): empty"]}, "charge_correction_eV": 2.02, "nearest_atoms": ["S -0.48 0.95 0.95", "Ge 0.48 -0.95 0.21", "S 2.31 -2.04 0.88", "S 0.73 -0.50 -1.93", "S -1.15 -2.45 0.63", "Sn -1.23 1.34 -1.62", "Sn 0.91 3.44 1.26", "Sn -3.45 3.86 1.38", "Sn -3.22 -0.77 1.23", "S 2.90 1.85 0.80", "Sn 2.72 -3.08 -1.59", "Sn -1.28 -3.34 -1.86", "S -3.13 3.98 -1.14", "S -3.26 -0.30 -1.29", "S 0.76 3.98 -1.22"], "next_states_found": [{"higher_by_eV": {"HSE06": 0.33}, "net_spin_μB": 0, "structure": "One Ge lies 0.18 Å inwards and 0.26 Å sideways from a site of Sn, with 3 S at 2.37 and 2.46 (×2) Å. Around a taken site of Sn, S–S has closed from 3.96 to 3.32 Å. Of the host's atoms, these have drawn together: S–Sn from 3.37 to 2.61 Å (×2). Of the host's atoms, these have drawn apart: S–Sn from 2.66 to 3.43 Å and S–Sn from 2.66 to 3.45 Å. The sheet bends by 0.5 Å across the cell."}, {"higher_by_eV": {"HSE06": 0.63}, "net_spin_μB": 0, "structure": "One Ge lies 1.01 Å inwards and 0.56 Å sideways from a site of Sn, with 3 S at 2.12 and 2.14 (×2) Å. The sheet bends by 0.2 Å across the cell."}]}, {"charge": 1, "method": "HSE06", "net_spin_μB": 1, "structure": "One Ge lies 0.58 Å inwards and 0.13 Å sideways from a site of Sn, with 3 S at 2.25 and 2.29 (×2) Å. The sheet bends by 0.2 Å across the cell.", "largest_moments_μB": ["Ge 0.41", "S 0.13", "S 0.12", "S 0.12"], "Bader_charges_e": ["Ge +1.11"], "one_electron_levels_in_the_gap_eV": {"HSE06": ["0.87: down, empty, 52% on S, 37% on Ge, 11% on Sn"]}, "charge_correction_eV": 0.51, "nearest_atoms": ["Ge 0.00 0.00 0.72", "S 0.00 0.67 -1.42", "S -1.81 -1.39 0.91", "S 1.81 -1.39 0.91", "S -1.95 2.79 0.93", "S 1.95 2.79 0.93", "Sn 1.97 -2.11 -1.62", "Sn -1.98 -2.11 -1.62", "Sn -3.97 0.34 1.32", "Sn 3.96 0.34 1.32"]}, {"charge": 0, "method": "HSE06", "net_spin_μB": 0, "structure": "One Ge lies 0.22 Å inwards and 0.09 Å sideways from a site of Sn, with 3 S at 2.38 and 2.47 (×2) Å.", "Bader_charges_e": ["Ge +0.91"], "one_electron_levels_in_the_gap_eV": {"HSE06": [], "r²SCAN+rVV10 with spin–orbit coupling": []}, "nearest_atoms": ["Ge 0.00 0.00 1.18", "S 0.00 0.55 -1.13", "S -1.87 -1.59 0.96", "S 1.87 -1.59 0.96", "S -1.98 2.77 1.05", "S 1.98 2.77 1.05", "Sn -3.89 0.10 1.41", "Sn 3.89 0.11 1.41"]}], "run_times": ["r²SCAN+rVV10 single point in our DFT code (48 atoms): 20 s on 4 vCPUs (AMD EPYC).", "r²SCAN+rVV10 rough relaxations of the search, up to eight in turn, in our DFT code, 16 runs (48 atoms): 31 to 2,662 s each on 4 vCPUs (AMD EPYC, Intel Xeon).", "relaxations with a learned potential, and not DFT (48 atoms): 6 s on one shared H100.", "relaxations with the learned potential PET-MAD, and not DFT (48 atoms): 75 s on 16 vCPUs (Intel Xeon).", "r²SCAN+rVV10 single point in our DFT code, 4 runs (100 atoms): 27 to 88 s each on 16 vCPUs (AMD EPYC, Intel Xeon).", "r²SCAN+rVV10 relaxation in our DFT code, 10 runs (100 atoms): 43 to 232 s each on 16 vCPUs (AMD EPYC, Intel Xeon).", "HSE06 single point in our DFT code (100 atoms): 14 s on one H100.", "HSE06 relaxation in our DFT code, 3 runs (100 atoms): 136 to 375 s each on 16 vCPUs (AMD EPYC).", "HSE06 relaxation in our DFT code (100 atoms): 13 s on one H200.", "HSE06 relaxation in our DFT code, 3 runs (100 atoms): 19 to 23 s each on one H100.", "HSE06 search for a lower electronic state in our DFT code (100 atoms): 872 s on 32 vCPUs (Intel Xeon).", "r²SCAN+rVV10 search for a lower electronic state in our DFT code, 2 runs (100 atoms): 151 to 190 s each on 16 vCPUs (Intel Xeon).", "screened hybrid single point in our DFT code (100 atoms): 29 s on one H100.", "screened hybrid single point with a search for a lower electronic state in our DFT code (100 atoms): 1,088 s on 32 vCPUs (Intel Xeon).", "rev-vdW-DF2 single point in our DFT code (100 atoms): 29 s on 16 vCPUs (AMD EPYC).", "rev-vdW-DF2 relaxation with a search for a lower electronic state in our DFT code, 3 runs (100 atoms): 61 to 150 s each on 16 vCPUs (AMD EPYC).", "r²SCAN+rVV10 spin–orbit single point in our DFT code (100 atoms): 15 s on one H200.", "r²SCAN+rVV10 spin–orbit single point with a search for a lower electronic state in our DFT code, 2 runs (100 atoms): 54 to 61 s each on 32 vCPUs (AMD EPYC).", "HSE06 search for a lower electronic state in our DFT code (100 atoms): 32 s on one H100.", "screened hybrid single point with a search for a lower electronic state in our DFT code (100 atoms): 96 s on one H100.", "HSE06 search for a lower electronic state in our DFT code (100 atoms): 27 s on one H200.", "screened hybrid single point with a search for a lower electronic state in our DFT code (100 atoms): 826 s on 16 vCPUs (AMD EPYC)."]}